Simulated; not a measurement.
{"formula": "SrCaAu4", "space_group": "P6/mmm", "property": "surface energy and work function", "of": {"face": "(0 0 0 1)", "terminations": ["Sr, with 2 Au at 2.04 Å beneath it as cut", "2 Au, with Ca at 1.69 Å beneath it as cut"]}, "method": {"name": "r²SCAN on a slab", "program": "dft", "known_error": "In our r²SCAN tests, work functions were 0.2 eV too low on average and up to 0.7 (37 faces of 16 crystals), and five elements' mean surface energies within 21% of measurement; compounds' are untested."}, "notes": ["The surface stress is rough: in our test on one face of a metal, it went from 0.8 to 1.9 N/m with the mesh and the thickness.", "The cut breaks 31.0 Sr–Au (3.41 Å) and 5.2 Sr–Ca (3.73 Å) bonds per nm², for the two new faces together.", "The slab's two sides differ, so its energy and stress are their means, and any pair of numbers is in the order of the terminations.", "The slab is bare and stoichiometric. A learned potential (PET-OMat) chose its cut and starting positions, from which r²SCAN relaxed it, with its middle held. A reconstruction may have been missed, and no other thickness was tried.", "The values leave out spin–orbit coupling."], "caution": "Some of these results are doubtful; see the notes after them.", "values": {"mean_surface_energy_J_per_m2": 0.87, "work_function_eV": [2.68, 4.95], "mean_tensile_surface_stress_averaged_over_directions_N_per_m": 0.1, "outer_atoms_move_out_from_slab_middle_A": [{"Sr": -0.18}, {"Au": -0.15}]}, "structure": {"cell": {"a": 4.724, "c": 7.453}, "sites": [["Sr", "1a", 0, 0, 0], ["Ca", "1b", 0, 0, 0.5], ["Au", "4h", "1/3", "2/3", 0.2738]], "relaxed_in": "r²SCAN", "starting_structure": "a guess, made by putting other elements into another crystal's structure, and relaxing or resizing it with learned potentials", "slab": {"atoms": 12, "thickness_A": 14.9, "surface_cell": {"a": 4.72, "b": 4.72, "gamma": 120.0}}}, "ground_state": {"method": "r²SCAN", "program": "dft", "energy_above_hull_meV_per_atom": 5, "magnetic_order": "none"}, "notes_on_the_results": {"notes": ["The final run, on a finer mesh than the relaxation's, leaves forces of up to 0.09 eV/Å, so the moves are rough.", "Another cut of this face gives 0.85 J/m².", "The remaining notes are on the crystal's structure and ground state.", "Learned potentials relaxed some other structures of this formula and put them higher, and DFT didn't calculate them, so one may still be lower."]}, "run_times": {"this_property": ["The learned potential PET-OMat, first guess at the structure, which DFT may not use (6 atoms): 6 s on 4 vCPUs (Intel Xeon).", "The learned potential PET-OMat, screening and relaxations of candidate slabs, 3 runs (at most 112 atoms): from 23 s (1 face) to 3.0 min (13 faces) on 16 vCPUs, summing to 4.4 min.", "r²SCAN relaxation in a fixed cell, 4 runs (cell with vacuum): from 17 s (12 atoms, 64 k-points, 4 steps) to 84 s (30 atoms, 32 k-points, 4 steps) on 16 vCPUs, summing to 2.4 min.", "r²SCAN single point, 4 runs: from 13 s (12 atoms, 756 k-points) to 49 s (24 atoms, 96 k-points, cell with vacuum) on 16 vCPUs (AMD EPYC), summing to 2.6 min.", "r²SCAN single point, 4 runs: from 31 s (6 atoms, 1,296 k-points) to 2.0 min (6 atoms, 1,536 k-points) on 4 vCPUs (Intel Xeon), summing to 5.5 min.", "Together these used 2.9 vCPU-hours.", "These runs were for 4 cuts of its faces together."]}}